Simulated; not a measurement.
{"formula": "Cs3Lu2Cl9", "space_group": "R-3c", "property": "shifts of the vibrations at Γ with pressure", "method": {"name": "harmonic modes at Γ, from force constants by displacements in r²SCAN+rVV10, in cells with 2% less and more volume, with the shape and atoms relaxed", "program": "The DFT code, with our own scripts for the modes and their slopes", "known_error": "In our tests on 14 insulators without moments, half of 62 measured slopes, all under 10 cm⁻¹ per GPa, were met within 0.4, and nine in ten within 1.1."}, "notes": ["A Grüneisen parameter is −d ln ν/d ln V, and a slope is that times the frequency over the bulk modulus, both at zero pressure and 0 K.", "Under 50 cm⁻¹ neither a Grüneisen parameter nor a slope counts as a value, since a small error in the forces can change them much.", "In our tests, two codes' Grüneisen parameters differed by up to 0.15 for lines above 170 cm⁻¹, and mostly by up to 0.4 for those from 90 to 150, and none under 90 was compared. For a line near 90 cm⁻¹ that pressure softens fast, they were −5.9 and −4.4.", "Polar modes are taken at their transverse frequencies.", "The remaining notes are on the crystal's structure and ground state.", "The gap of a halide in r²SCAN+rVV10 is typically 25 to 35% too narrow, by our tests."], "structure": {"cell": {"a": 12.796, "c": 18.019}, "sites": [["Cs", "18e", 0.3387, 0, 0.25], ["Lu", "12c", 0, 0, 0.1491], ["Cl", "18e", 0.8456, 0, 0.25], ["Cl", "36f", 0.0052, 0.1758, 0.4142]], "relaxed_in": "r²SCAN+rVV10", "starting_structure": "a calculated one from the Open Quantum Materials Database"}, "values": {"highest_mode_slope_cm-1_per_GPa": 8.8, "highest_mode_gruneisen_parameter": 0.54, "least_gruneisen_parameter_of_modes_from_50_cm-1": 0.3, "modes": [{"frequency_cm-1": 36, "symmetry": "A2g", "allowed_in": "neither Raman nor infrared", "gruneisen_parameter": null, "slope_cm-1_per_GPa": null, "kinetic_energy_and_motion": "Lu 50%, Cs 26%, Cl 23%; shifts Lu₂Cl₉ groups"}, {"frequency_cm-1": 40, "symmetry": "Eg", "allowed_in": "Raman", "gruneisen_parameter": null, "slope_cm-1_per_GPa": null, "kinetic_energy_and_motion": "Cs 47%, Lu 34%, Cl 20%"}, {"frequency_cm-1": 44, "symmetry": "Eg", "allowed_in": "Raman", "gruneisen_parameter": null, "slope_cm-1_per_GPa": null, "kinetic_energy_and_motion": "Cs 85%"}, {"frequency_cm-1": 46, "symmetry": "Eu", "allowed_in": "infrared", "gruneisen_parameter": null, "slope_cm-1_per_GPa": null, "kinetic_energy_and_motion": "Cs 71%, Lu 16%"}, {"frequency_cm-1": 47, "symmetry": "A1g", "allowed_in": "Raman", "gruneisen_parameter": null, "slope_cm-1_per_GPa": null, "kinetic_energy_and_motion": "Cs 96%"}, {"frequency_cm-1": 47, "symmetry": "A2u", "allowed_in": "infrared", "gruneisen_parameter": null, "slope_cm-1_per_GPa": null, "kinetic_energy_and_motion": "Cs 80%"}, {"frequency_cm-1": 49, "symmetry": "Eu", "allowed_in": "infrared", "gruneisen_parameter": null, "slope_cm-1_per_GPa": null, "kinetic_energy_and_motion": "Cs 85%"}, {"frequency_cm-1": 50, "symmetry": "A2g", "allowed_in": "neither Raman nor infrared", "gruneisen_parameter": null, "slope_cm-1_per_GPa": null, "kinetic_energy_and_motion": "Cs 66%, Cl 30%"}, {"frequency_cm-1": 52, "symmetry": "A2g", "allowed_in": "neither Raman nor infrared", "gruneisen_parameter": 2.9, "slope_cm-1_per_GPa": 8.2, "kinetic_energy_and_motion": "Cl 66%, Cs 26%; turns Lu₂Cl₉ groups"}, {"frequency_cm-1": 53, "symmetry": "Eg", "allowed_in": "Raman", "gruneisen_parameter": 2.2, "slope_cm-1_per_GPa": 6.4, "kinetic_energy_and_motion": "Cs 94%"}, {"frequency_cm-1": 55, "symmetry": "A2u", "allowed_in": "infrared", "gruneisen_parameter": 2.7, "slope_cm-1_per_GPa": 8.1, "kinetic_energy_and_motion": "Cs 65%, Lu 21%"}, {"frequency_cm-1": 57, "symmetry": "A1u", "allowed_in": "neither Raman nor infrared", "gruneisen_parameter": 1.6, "slope_cm-1_per_GPa": 5.1, "kinetic_energy_and_motion": "Cs 97%"}, {"frequency_cm-1": 58, "symmetry": "Eg", "allowed_in": "Raman", "gruneisen_parameter": 2.0, "slope_cm-1_per_GPa": 6.5, "kinetic_energy_and_motion": "Lu 50%, Cl 28%, Cs 23%"}, {"frequency_cm-1": 62, "symmetry": "A2g", "allowed_in": "neither Raman nor infrared", "gruneisen_parameter": 2.8, "slope_cm-1_per_GPa": 9.4, "kinetic_energy_and_motion": "Cs 79%"}, {"frequency_cm-1": 64, "symmetry": "Eu", "allowed_in": "infrared", "gruneisen_parameter": 2.5, "slope_cm-1_per_GPa": 8.6, "kinetic_energy_and_motion": "Cs 59%, Lu 23%, Cl 18%"}, {"frequency_cm-1": 67, "symmetry": "Eu", "allowed_in": "infrared", "gruneisen_parameter": 2.6, "slope_cm-1_per_GPa": 9.8, "kinetic_energy_and_motion": "Cs 43%, Cl 31%, Lu 26%"}, {"frequency_cm-1": 69, "symmetry": "Eg", "allowed_in": "Raman", "gruneisen_parameter": 2.3, "slope_cm-1_per_GPa": 8.7, "kinetic_energy_and_motion": "Cs 44%, Cl 29%, Lu 27%"}, {"frequency_cm-1": 76, "symmetry": "A2u", "allowed_in": "infrared", "gruneisen_parameter": 3.0, "slope_cm-1_per_GPa": 12.5, "kinetic_energy_and_motion": "Cl 88%; turns Lu₂Cl₉ groups"}, {"frequency_cm-1": 81, "symmetry": "Eg", "allowed_in": "Raman", "gruneisen_parameter": 1.6, "slope_cm-1_per_GPa": 7.3, "kinetic_energy_and_motion": "Cl 90%; bends Lu₂Cl₉ groups"}, {"frequency_cm-1": 89, "symmetry": "A1g", "allowed_in": "Raman", "gruneisen_parameter": 2.0, "slope_cm-1_per_GPa": 9.6, "kinetic_energy_and_motion": "Cl 95%; bends Lu₂Cl₉ groups"}, {"frequency_cm-1": 90, "symmetry": "Eu", "allowed_in": "infrared", "gruneisen_parameter": 1.4, "slope_cm-1_per_GPa": 7.0, "kinetic_energy_and_motion": "Cl 85%; bends Lu₂Cl₉ groups"}, {"frequency_cm-1": 92, "symmetry": "A1u", "allowed_in": "neither Raman nor infrared", "gruneisen_parameter": 1.0, "slope_cm-1_per_GPa": 4.9, "kinetic_energy_and_motion": "Cl 65%, Lu 33%; bends Lu₂Cl₉ groups"}, {"frequency_cm-1": 93, "symmetry": "Eg", "allowed_in": "Raman", "gruneisen_parameter": 1.4, "slope_cm-1_per_GPa": 7.1, "kinetic_energy_and_motion": "Cl 90%; bends Lu₂Cl₉ groups"}, {"frequency_cm-1": 93, "symmetry": "Eu", "allowed_in": "infrared", "gruneisen_parameter": 1.6, "slope_cm-1_per_GPa": 7.9, "kinetic_energy_and_motion": "Cl 81%, Lu 18%; bends Lu₂Cl₉ groups"}, {"frequency_cm-1": 98, "symmetry": "A2u", "allowed_in": "infrared", "gruneisen_parameter": 1.3, "slope_cm-1_per_GPa": 7.1, "kinetic_energy_and_motion": "Cl 99%; bends Lu₂Cl₉ groups"}, {"frequency_cm-1": 99, "symmetry": "A1u", "allowed_in": "neither Raman nor infrared", "gruneisen_parameter": 2.2, "slope_cm-1_per_GPa": 11.9, "kinetic_energy_and_motion": "Cl 94%; bends Lu₂Cl₉ groups"}, {"frequency_cm-1": 102, "symmetry": "A1g", "allowed_in": "Raman", "gruneisen_parameter": 1.0, "slope_cm-1_per_GPa": 5.7, "kinetic_energy_and_motion": "Lu 67%, Cl 31%; bends Lu₂Cl₉ groups"}, {"frequency_cm-1": 103, "symmetry": "A2g", "allowed_in": "neither Raman nor infrared", "gruneisen_parameter": 1.5, "slope_cm-1_per_GPa": 8.3, "kinetic_energy_and_motion": "Cl 99%; bends Lu₂Cl₉ groups"}, {"frequency_cm-1": 104, "symmetry": "A2u", "allowed_in": "infrared", "gruneisen_parameter": 0.6, "slope_cm-1_per_GPa": 3.2, "kinetic_energy_and_motion": "Cl 83%; bends Lu₂Cl₉ groups"}, {"frequency_cm-1": 106, "symmetry": "Eg", "allowed_in": "Raman", "gruneisen_parameter": 0.9, "slope_cm-1_per_GPa": 5.5, "kinetic_energy_and_motion": "Cl 88%; bends Lu₂Cl₉ groups"}, {"frequency_cm-1": 117, "symmetry": "A1u", "allowed_in": "neither Raman nor infrared", "gruneisen_parameter": 0.3, "slope_cm-1_per_GPa": 2.2, "kinetic_energy_and_motion": "Cl 54%, Lu 46%; bends Lu₂Cl₉ groups"}, {"frequency_cm-1": 117, "symmetry": "Eu", "allowed_in": "infrared", "gruneisen_parameter": 1.5, "slope_cm-1_per_GPa": 9.4, "kinetic_energy_and_motion": "Cl 98%; bends Lu₂Cl₉ groups"}, {"frequency_cm-1": 118, "symmetry": "Eg", "allowed_in": "Raman", "gruneisen_parameter": 1.3, "slope_cm-1_per_GPa": 8.3, "kinetic_energy_and_motion": "Cl 96%; bends Lu₂Cl₉ groups"}, {"frequency_cm-1": 120, "symmetry": "Eu", "allowed_in": "infrared", "gruneisen_parameter": 1.1, "slope_cm-1_per_GPa": 7.4, "kinetic_energy_and_motion": "Cl 92%; bends Lu₂Cl₉ groups"}, {"frequency_cm-1": 132, "symmetry": "A2g", "allowed_in": "neither Raman nor infrared", "gruneisen_parameter": 1.1, "slope_cm-1_per_GPa": 8.1, "kinetic_energy_and_motion": "Cl 91%; bends Lu₂Cl₉ groups"}, {"frequency_cm-1": 135, "symmetry": "A1g", "allowed_in": "Raman", "gruneisen_parameter": 1.0, "slope_cm-1_per_GPa": 7.3, "kinetic_energy_and_motion": "Cl 86%; bends Lu₂Cl₉ groups"}, {"frequency_cm-1": 147, "symmetry": "Eu", "allowed_in": "infrared", "gruneisen_parameter": 0.6, "slope_cm-1_per_GPa": 5.1, "kinetic_energy_and_motion": "Cl 89%; bends Lu₂Cl₉ groups"}, {"frequency_cm-1": 149, "symmetry": "Eg", "allowed_in": "Raman", "gruneisen_parameter": 0.6, "slope_cm-1_per_GPa": 4.6, "kinetic_energy_and_motion": "Cl 90%; bends Lu₂Cl₉ groups"}, {"frequency_cm-1": 187, "symmetry": "Eu", "allowed_in": "infrared", "gruneisen_parameter": 0.66, "slope_cm-1_per_GPa": 6.8, "kinetic_energy_and_motion": "Cl 99%; stretches Lu–Cl antisymmetrically"}, {"frequency_cm-1": 188, "symmetry": "Eg", "allowed_in": "Raman", "gruneisen_parameter": 0.67, "slope_cm-1_per_GPa": 6.9, "kinetic_energy_and_motion": "Cl 99%; stretches Lu–Cl antisymmetrically"}, {"frequency_cm-1": 202, "symmetry": "A2u", "allowed_in": "infrared", "gruneisen_parameter": 0.55, "slope_cm-1_per_GPa": 6.1, "kinetic_energy_and_motion": "Cl 80%, Lu 20%; stretches Lu–Cl"}, {"frequency_cm-1": 207, "symmetry": "A2g", "allowed_in": "neither Raman nor infrared", "gruneisen_parameter": 0.5, "slope_cm-1_per_GPa": 5.7, "kinetic_energy_and_motion": "Cl 77%, Lu 22%; stretches Lu–Cl"}, {"frequency_cm-1": 211, "symmetry": "Eu", "allowed_in": "infrared", "gruneisen_parameter": 0.63, "slope_cm-1_per_GPa": 7.3, "kinetic_energy_and_motion": "Cl 94%; stretches Lu–Cl"}, {"frequency_cm-1": 211, "symmetry": "Eg", "allowed_in": "Raman", "gruneisen_parameter": 0.61, "slope_cm-1_per_GPa": 7.0, "kinetic_energy_and_motion": "Cl 96%; stretches Lu–Cl"}, {"frequency_cm-1": 249, "symmetry": "A1g", "allowed_in": "Raman", "gruneisen_parameter": 0.48, "slope_cm-1_per_GPa": 6.6, "kinetic_energy_and_motion": "Cl 90%; stretches Lu–Cl symmetrically"}, {"frequency_cm-1": 252, "symmetry": "A1u", "allowed_in": "neither Raman nor infrared", "gruneisen_parameter": 0.5, "slope_cm-1_per_GPa": 6.9, "kinetic_energy_and_motion": "Cl 94%; stretches Lu–Cl symmetrically"}, {"frequency_cm-1": 268, "symmetry": "Eg", "allowed_in": "Raman", "gruneisen_parameter": 0.56, "slope_cm-1_per_GPa": 8.2, "kinetic_energy_and_motion": "Cl 82%, Lu 18%; stretches Lu–Cl antisymmetrically"}, {"frequency_cm-1": 272, "symmetry": "Eu", "allowed_in": "infrared", "gruneisen_parameter": 0.57, "slope_cm-1_per_GPa": 8.5, "kinetic_energy_and_motion": "Cl 81%, Lu 19%; stretches Lu–Cl antisymmetrically"}, {"frequency_cm-1": 281, "symmetry": "A2u", "allowed_in": "infrared", "gruneisen_parameter": 0.48, "slope_cm-1_per_GPa": 7.4, "kinetic_energy_and_motion": "Cl 98%; stretches Lu–Cl symmetrically"}, {"frequency_cm-1": 282, "symmetry": "A2g", "allowed_in": "neither Raman nor infrared", "gruneisen_parameter": 0.49, "slope_cm-1_per_GPa": 7.6, "kinetic_energy_and_motion": "Cl 98%; stretches Lu–Cl symmetrically"}, {"frequency_cm-1": 283, "symmetry": "Eg", "allowed_in": "Raman", "gruneisen_parameter": 0.63, "slope_cm-1_per_GPa": 9.8, "kinetic_energy_and_motion": "Cl 82%, Lu 17%; stretches Lu–Cl antisymmetrically"}, {"frequency_cm-1": 284, "symmetry": "Eu", "allowed_in": "infrared", "gruneisen_parameter": 0.63, "slope_cm-1_per_GPa": 9.8, "kinetic_energy_and_motion": "Cl 85%; stretches Lu–Cl antisymmetrically"}, {"frequency_cm-1": 295, "symmetry": "A1g", "allowed_in": "Raman", "gruneisen_parameter": 0.57, "slope_cm-1_per_GPa": 9.2, "kinetic_energy_and_motion": "Cl 94%; stretches Lu–Cl symmetrically"}, {"frequency_cm-1": 297, "symmetry": "A1u", "allowed_in": "neither Raman nor infrared", "gruneisen_parameter": 0.54, "slope_cm-1_per_GPa": 8.8, "kinetic_energy_and_motion": "Cl 91%; stretches Lu–Cl symmetrically"}], "bulk_modulus_GPa": 18, "percent_change_of_axes_for_1_percent_of_volume": {"a": 0.31, "c": 0.38}}, "ground_state": {"method": "r²SCAN+rVV10", "program": "dft", "energy_above_hull_meV_per_atom": 0, "magnetic_order": "none"}, "notes_on_the_results": {"notes": ["A separate calculation of its harmonic spectrum, by frozen waves, found no imaginary mode at its own wavevectors."]}, "run_times": {"this_property": ["r²SCAN+rVV10 relaxation in a fixed cell, 5 runs (28 atoms, 50 k-points): from 16 s (1 step) to 33 s (5 steps) on 16 vCPUs (AMD EPYC), summing to 1.8 min.", "r²SCAN+rVV10 finite-difference Γ-point phonons with their ground state, 3 runs (28 atoms, 3×3×3 k-mesh): 3.8 to 5.2 min each on 16 vCPUs (Intel Xeon), summing to 13 min.", "Together these used 4.0 vCPU-hours."]}}